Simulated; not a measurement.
{"formula": "Ba4CePu3O12", "space_group": "Cm", "property": "Bader charges", "method": {"name": "r²SCAN+U (U = 1 eV on Ce and 1 eV on Pu), with Bader's analysis of the density", "program": "our DFT code", "known_error": "In our tests on over 100 crystals, our DFT code's and VASP's mean charges of an element differed by 0.01 e in the median, and by about 0.3 e at most, in perchlorates, where our DFT code's match a calculation with all the electrons."}, "notes": ["A Bader charge is not an oxidation state: in a salt it's usually smaller, and in an alloy it also counts how the atoms share the space.", "Our own script averages the atoms' charges, and gives any maximum of the density on a bond between two like atoms of a non-metal or metalloid to those atoms.", "The values leave out spin–orbit coupling.", "The remaining notes are on the crystal's structure and ground state.", "The crystal's structure is within 0.1 Å of space group C2/m.", "An order of f orbitals can distort a crystal far more here than it really does.", "In our tests on UO₂, CeO₂ and CeF₃, the gap in r²SCAN+U was about 1 to 3 eV too narrow (against the measured gaps in Chen and Kaltsoyannis, J. Phys. Chem. C 126, 11426, 2022; Lukens et al., Chemical Science, 2023; and Itoh et al., Journal of Luminescence, 2009).", "With spin–orbit coupling a gap in r²SCAN+U is usually too narrow, so it needn't be nearer the real one than the gap without.", "r²SCAN+U can choose the wrong magnetic order, or give one to a crystal that really has none."], "caution": "The crystal's structure or ground state is in some doubt; see the notes after the results.", "structure": {"cell": {"a": 8.78, "b": 12.476, "c": 7.617, "beta": 125.05}, "sites": [["Ba", "2a", 0, 0, 0], ["Ba", "2a", 0.4942, 0, 0.9998], ["Ba", "4b", 0.2446, 0.2501, 0.5004], ["Ce", "2a", 0.495, 0, 0.5006], ["Pu", "2a", 0.9943, 0, 0.4993], ["Pu", "4b", 0.2447, 0.2503, 0.0001], ["O", "2a", 0.2084, 0, 0.43], ["O", "2a", 0.7806, 0, 0.5698], ["O", "4b", 0.0781, 0.3727, 0.7478], ["O", "4b", 0.1581, 0.1253, 0.7491], ["O", "4b", 0.3301, 0.374, 0.2523], ["O", "4b", 0.4089, 0.1266, 0.2506], ["O", "4b", 0.4943, 0.2836, 0.9995]], "relaxed_in": "r²SCAN+U (U = 1 eV on Ce and 1 eV on Pu)", "starting_structure": "a calculated one from the Alexandria database"}, "values": {"mean_charges_e": {"Ba": 1.58, "Ce": 2.34, "Pu": 2.4, "O": -1.32}, "mean_basin_volumes_Å3": {"Ba": 24.4, "Ce": 15.3, "Pu": 15.8, "O": 15.1}}, "ground_state": {"method": "r²SCAN+U", "program": "our DFT code", "energy_above_hull_meV_per_atom": 17, "magnetic_order": "ferromagnetic"}, "notes_on_the_results": {"notes": ["The remaining notes are on the crystal's structure and ground state.", "The crystal's relaxation began in space group Im-3m with 20 atoms in the primitive cell, and didn't keep that symmetry.", "The ground state's moments on plutonium are the spins alone, without the orbital moments that spin–orbit coupling brings. The real moments on plutonium, and their order, may be quite different, or they may vanish."]}, "run_times": {"this_property": ["Our DFT code, r²SCAN+U single point with Bader charges (40 atoms, 128 k-points, spin-polarised): 23 min on 16 vCPUs (Intel Xeon)."]}}